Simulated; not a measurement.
{"formula": "SrPtRhO6", "space_group": "P312", "property": "piezoelectric response", "method": {"name": "PBEsol+U (U = 3.5 eV on Rh), from the Berry phases and stresses of strained cells, the Born charges and the vibrations at Γ, at 0 K, in its magnetic order", "program": "dft", "known_error": "In our tests of r²SCAN on three crystals like wurtzite, d₃₃ was 2 to 20% from the measured one, and a soft crystal's coefficients, or those whose electrons' and atoms' parts largely cancel, can be much further off; none of those tests was on a magnet or was in PBEsol+U."}, "notes": ["The coefficients are the independent ones of one domain, in Voigt's notation, with x along a and y in the plane of a and b. e is for a held strain, and d for a free crystal. Both change sign in the inverted crystal.", "The values leave out spin–orbit coupling.", "The remaining notes are on the crystal's structure and ground state.", "The ground state's two gaps alone don't show whether spin–orbit coupling has inverted the bands.", "The magnetic orders were compared without spin–orbit coupling, which is strong on Rh, and can change which is lowest.", "r²SCAN can choose the wrong magnetic order, or give one to a crystal that really has none."], "caution": "Some of these results are doubtful; see the notes after them.", "structure": {"cell": {"a": 5.207, "c": 5.342}, "sites": [["Sr", "1a", 0, 0, 0], ["Pt", "1d", "1/3", "2/3", 0.5], ["Rh", "1f", "2/3", "1/3", 0.5], ["O", "6l", 0.3732, 0.004, 0.3004]], "relaxed_in": "r²SCAN", "starting_structure": "a calculated one from the Alexandria database"}, "values": {"largest_longitudinal_e_C_per_m2": null, "largest_longitudinal_d_pC_per_N": null, "largest_shear_d_pC_per_N": null, "size_of_hydrostatic_d_pC_per_N": null, "largest_longitudinal_g_mV_m_per_N": null, "largest_thickness_coupling_k2_percent": null, "largest_shear_thickness_coupling_k2_percent": null, "largest_clamped_film_e31f_C_per_m2": null, "largest_harvesting_figure_GPa": null, "e_C_per_m2": null, "d_pC_per_N": null}, "ground_state": {"method": "r²SCAN", "program": "dft", "energy_above_hull_meV_per_atom": 47, "magnetic_order": "antiferromagnetic"}, "notes_on_the_results": {"notes": ["In r²SCAN the gap is under 0.3 eV, so the crystal was relaxed again in PBEsol+U, with a U of 3.5 eV on Rh. These results are for that crystal, and the structure that is given is the one from which it began. The new cell is 1.3% smaller, and its gap on the k-mesh is 0.07 eV. Part of any difference from a crystal whose values are in another functional is then the functional's.", "The numbers that follow are only as calculated, and are too unsure to count as results. In PBEsol+U the gap is only 0.06 eV, under our limit of 0.1 eV, below which the response to a field may not be converged.", "Piezoelectric stress coefficients, with x along a and y in the plane of a and b: e₁₄ = −0.10 and e₂₂ = 0.05 C/m². Strain coefficients, for a free crystal, as calculated but too unsure to count: d₁₄ = −3.0 and d₂₂ = 1.0 pC/N.", "Elastic constants, with the atoms free and no field: C₁₁ = 195, C₁₂ = 109, C₁₃ = 67.9, C₃₃ = 99.2, C₄₄ = 41.2 and C₁₅ = 12.0 GPa.", "The longitudinal e is largest in size along the lattice's [1 −1 0], at +0.05 C/m². Of that, +0.17 comes from the electrons with the atoms held, and −0.12 from the atoms' shifts, to which the vibration at 538 cm⁻¹ (90% O, by kinetic energy) gives −0.27.", "A plate's most nearly longitudinal thickness vibration has a coupling k² of under 0.1%, however the plate is cut. A shear thickness vibration's k² is under 0.1% in any cut.", "In a film that its substrate holds in the plane, the transverse coefficient e₃₁,f, which is the charge on its faces for a stretch in the plane, is up to 0.15 C/m² in size, with the film's normal along the lattice's [1 −1 0]. With that normal, e₃₁,f is −0.15 C/m² for a stretch along (x, y, z) = (0.40, 0.69, 0.61), against +0.06 for one across that. Of the −0.15, −0.80 comes from the electrons with the atoms held, and +0.65 from the atoms' shifts, to which the vibration at 538 cm⁻¹ (90% O, by kinetic energy) gives +0.70. The harvesting figure e₃₁,f²/ε is under 0.1 GPa.", "In size, the largest longitudinal d is 1.0 pC/N, along the lattice's [1 −1 0]. The largest voltage coefficient g of a plate with electrodes on its faces, which is d over the free crystal's permittivity, both along its normal, is 1.6 mV m/N, along the lattice's [1 −1 0]. The largest shear coefficient of any cut is 3.3 pC/N in size, with the field along (x, y, z) = (−0.96, 0.00, 0.28), and the shear in the plane normal to the field. The crystal isn't polar, so an equal pressure on all sides gives no polarisation.", "The electrons' and the atoms' parts largely cancel, so e and the figures that follow from it are rough.", "The remaining notes are on the crystal's structure and ground state.", "Without a U, the gap in r²SCAN of a compound with moments on an open d shell can be several times too narrow."]}, "run_times": {"this_property": ["PBEsol+U single point, 8 runs (18 atoms, spin-polarised): from 13 s to 22 s (both of those: 32 k-points, light settings) on 4 vCPUs (Intel Xeon), summing to 2.2 min.", "PBEsol+U single point (18 atoms, 500 k-points, spin-polarised): 19 s on 16 vCPUs (Intel Xeon).", "PBEsol+U search for the lowest filling of the orbitals, 2 runs (18 atoms, 12 k-points, spin-polarised, light settings): 11 to 14 s each on 4 vCPUs (Intel Xeon).", "PBEsol+U relaxation (18 atoms, 196 k-points, spin-polarised, 5 steps): 13 s on 16 vCPUs (AMD EPYC).", "PBEsol+U single point with band energies, 4 runs (18 atoms, 500 k-points, spin-polarised): from 12 s (bands at 21 k-points) to 45 s (bands at 146 k-points) on 16 vCPUs, summing to 92 s.", "PBEsol+U DFPT Γ-point phonons, permittivity and Born charges with their ground state (18 atoms, 196 k-points, 484-point k-mesh for the density and further k-points of its own for the field's response, spin-polarised): 4.2 min on 32 vCPUs (Intel Xeon).", "PBEsol+U single point with Berry-phase polarisation, 5 runs (18 atoms, 405 k-points, spin-polarised): 2.2 to 3.4 min each on 16 vCPUs, summing to 13 min.", "Together these used 6.5 vCPU-hours."]}}